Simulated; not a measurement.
{"formula": "Cs4ZrO4", "space_group": "P2_1/c", "property": "relaxed structure and formation energy", "method": {"name": "r²SCAN+rVV10", "program": "dft"}, "notes": ["A learned potential took the relaxation's first steps, and DFT finished it. No distortion of lower symmetry was looked for, except any that an order of spins or orbitals brings, so the crystal may be unstable against one.", "The hull is built from a list of measured and predicted phases of these elements, in the same method. Most of those were relaxed by a learned potential and then loosely by DFT, which in a few left the potential's cell as it was.", "In our tests the cohesive energies of 22 transition metals missed by 0.4 eV per atom on average, and a compound carries its elements' errors in proportion.", "A label such as Cs1 counts that element's sites, in the structure's order.", "The formation energy is relative to bcc Cs, ω-Zr (lower in r²SCAN+rVV10 than its usual form) and O₂ molecules.", "Our list of phases has no other structure of this formula, so none was compared.", "The gap in r²SCAN+rVV10 is typically 20 to 30% too narrow, by our tests."], "structure": {"cell": {"a": 7.136, "b": 19.709, "c": 7.097, "beta": 112.64}, "sites": [["Cs", "4e", 0.1524, 0.0836, 0.2222], ["Cs", "4e", 0.2, 0.2173, 0.674], ["Cs", "4e", 0.2821, 0.0162, 0.7525], ["Cs", "4e", 0.3238, 0.6877, 0.3296], ["Zr", "4e", 0.2459, 0.6226, 0.8056], ["O", "4e", 0.0776, 0.6913, 0.6115], ["O", "4e", 0.0904, 0.595, 0.9724], ["O", "4e", 0.2872, 0.5481, 0.6387], ["O", "4e", 0.5018, 0.6661, 0.9875]], "relaxed_in": "r²SCAN+rVV10", "before_relaxation": {"source": "a measured one from the Crystallography Open Database", "space_group": "P2_1/c", "cell": {"a": 7.163, "b": 19.919, "c": 7.158, "beta": 113.05}, "sites": [["Cs", "4e", 0.1589, 0.0819, 0.2258], ["Cs", "4e", 0.2025, 0.217, 0.6803], ["Cs", "4e", 0.2803, 0.0154, 0.7509], ["Cs", "4e", 0.3172, 0.688, 0.3213], ["Zr", "4e", 0.2454, 0.6227, 0.7991], ["O", "4e", 0.073, 0.6892, 0.605], ["O", "4e", 0.0945, 0.5945, 0.964], ["O", "4e", 0.29, 0.549, 0.639], ["O", "4e", 0.497, 0.6669, 0.978]]}}, "values": {"formation_energy_eV_per_atom": -2.265, "energy_above_hull_meV_per_atom": 0, "cohesive_energy_eV_per_atom": 4.54, "band_gap_eV": 3.4, "gap_is_direct": false, "least_direct_gap_eV": 3.42, "density_g_per_cm3": 4.95, "volume_Å3_per_atom": 25.59, "magnetic_order": "none", "dimensions_of_bonding": 3, "is_polar": false, "nearest_neighbours_Å": {"Zr–O": 1.98, "Cs–O": 2.86}, "neighbours": {"Cs1": "5 O at 2.91 to 3.27 Å", "Cs2": "5 O at 2.86 to 3.41 Å [distorted CsO₅ square pyramid]", "Cs3": "4 O at 2.92 to 3.01 Å [CsO₄, with angles of 87 to 131°]", "Cs4": "6 O (5 at 3.01 to 3.17 and 1 at 3.59 Å)", "Zr": "4 O at 1.98 Å [ZrO₄ tetrahedron, angles 106 to 114°]", "O1, O2 and O4": "1 Zr at 1.98 Å and 5 Cs at 2.86 to 3.41 Å", "O3": "1 Zr at 1.98 Å and 5 Cs at 2.91 to 3.59 Å"}, "shortest_distances_of_other_pairs_Å": {"Cs–Cs": 3.73, "Cs–Zr": 3.74}, "lowest_mixture_of_other_formulas": [{"formula": "Cs2ZrO3", "space_group": "Cmcm", "share_of_atoms": 0.667, "formation_energy_eV_per_atom": -2.732, "structure_is_from": "the Materials Project"}, {"formula": "Cs2O", "space_group": "R-3m", "share_of_atoms": 0.333, "formation_energy_eV_per_atom": -1.195, "structure_is_from": "the Materials Project"}], "energy_above_that_mixture_meV_per_atom": -46}, "measured": ["Measured at an unlisted temperature: a = 7.163 Å, b = 19.919 Å, c = 7.158 Å and β = 113.05° (Chen and Corbett, Zeitschrift für anorganische und allgemeine Chemie 553, 50, 1987; COD 1537704). The relaxed volume is 2.0% smaller. In the measured cell, the relaxed fractional coordinates put every atom within 0.08 Å of its measured place.", "Measured: volume 26.10 Å³/atom (diffraction)."], "notes_on_the_results": {"notes": ["The relaxed crystal is itself among the listed phases, one from the Materials Project, and the Materials Project or the COD lists a sample in its space group.", "No moments survive from a start with parallel spins.", "The band gap is indirect, from a point near k = (0.17, 0.08, 0.11) to Γ. At their nearest, the two edges' k-points lie 0.22 Å⁻¹ apart. The least direct gap lies at Γ. Here k is in the reciprocal axes of the conventional cell."], "on_the_method": {"known_error": "On compounds with a large volume per atom in our tests, it missed measured formation enthalpies by 0.06 eV per atom and volumes by 1.7% on average. Its competing phases and elements may have used any of our builds. Put on one zero, their energies agreed within 0.13 meV per atom in nine of ten, but about one magnetic run in fifty ended in another state."}}, "run_times": {"relaxation_and_ground_state": ["The learned potential PET-MAD, first guess at the structure, which DFT may not use (36 atoms): 22 s on 4 vCPUs (AMD EPYC).", "r²SCAN+rVV10 single point, 2 runs (36 atoms): 23 s (12 k-points, spin-polarised) and 25 s (60 k-points) on 16 vCPUs (AMD EPYC).", "r²SCAN+rVV10 relaxation (36 atoms, 12 k-points, 5 steps): 18 s on 16 vCPUs (AMD EPYC).", "r²SCAN+rVV10 single point with band energies, 3 runs (36 atoms, 12 k-points): from 11 s (bands at 10 k-points) to 28 s (bands at 43 k-points) on 16 vCPUs (AMD EPYC), summing to 62 s.", "Together these used 36 vCPU-minutes."]}}